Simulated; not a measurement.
{"formula": "InSbSe2", "space_group": "R-3m", "property": "plasma frequency and Fermi velocity", "method": {"name": "r²SCAN+rVV10", "program": "The DFT code and BoltzTraP2 26.3.1", "known_error": "In our tests on 28 metals, its plasma frequencies missed the measured ones by 13% in the median and were mostly too high, most of all in the magnets Fe and FeSn, at 1.7 and 2.6 times the measured."}, "notes": ["BoltzTraP2 interpolated the bands from 12546 irreducible k-points. The sums over the Fermi surface are at 300 K, without spin–orbit coupling. The plasma frequency is Drude's, unscreened. All electrons are taken to have one mean free path λ, which isn't calculated. Correlations that make electrons heavier are left out."], "caution": "Some of these results are doubtful; see the notes after them.", "structure": {"cell": {"a": 4.182, "c": 21.112}, "sites": [["In", "3a", 0, 0, 0], ["Sb", "3b", 0, 0, 0.5], ["Se", "6c", 0, 0, 0.2445]], "relaxed_in": "r²SCAN+rVV10", "starting_structure": "a calculated one from the Alexandria database"}, "values": {"plasma_frequency_eV": 1.39, "rms_fermi_velocity_1e5_m_per_s": 6.63, "resistivity_times_mean_free_path_1e-16_ohm_m2": 175, "lowest_plasma_frequency_eV": 1.24, "highest_plasma_frequency_eV": 1.46, "resistivity_times_mean_free_path_along_best_axis_1e-16_ohm_m2": 160, "resistivity_times_mean_free_path_along_worst_axis_1e-16_ohm_m2": 216}, "ground_state": {"method": "r²SCAN+rVV10", "program": "dft", "energy_above_hull_meV_per_atom": 162, "magnetic_order": "none"}, "notes_on_the_results": {"notes": ["The plasma frequency is 1.46 eV in the ab plane and 1.24 along c, with a root mean square of 1.39. On their own k-mesh, these sums have 0.045 states per eV and atom at the Fermi level.", "The resistivity times λ is 160 × 10⁻¹⁶ Ω m² in the ab plane and 216 along c, with a harmonic mean of 175.", "These figures aren't quite converged: between the two densest k-meshes that were used, the lowest, the middle and the highest plasma frequency differ by 0.06, 0.04 and 0.04 eV, and their root mean square by 3%.", "In this method it has few carriers, whose number rests on a slight overlap of the bands, so these figures are only rough."]}, "run_times": {"this_property": ["r²SCAN+rVV10 single point with band energies, 2 runs (4 atoms, 500 k-points): 14 s (bands at 98 k-points) and 18 s (bands at 213 k-points) on 4 vCPUs (AMD EPYC).", "r²SCAN+rVV10 single point with band energies, 13 runs (4 atoms, 500 k-points): from 6 s (bands at 320 k-points) to 24 s (bands at 3,136 k-points) on 16 vCPUs (AMD EPYC), summing to 3.2 min.", "BoltzTraP2, band interpolation and Boltzmann transport, 4 runs (4 atoms, 2 bands): from 5 s (98 irreducible k-points) to 13 s (1,513 irreducible k-points) on 4 vCPUs (AMD EPYC), summing to 29 s.", "BoltzTraP2, band interpolation and Boltzmann transport, 2 runs (4 atoms, 2 bands): 84 s (4,336 irreducible k-points) and 10 min (12,546 irreducible k-points) on 32 vCPUs.", "Together these used 7.0 vCPU-hours."]}}